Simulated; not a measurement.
{"formula": "Li3HoSb2", "space_group": "P-3m1", "property": "point defect", "of": {"defect": "Sb vacancy"}, "method": {"name": "r²SCAN supercell at one k-point, searched from several starting structures in PBEsol, corrected for its size, and set against HSE06's band edges", "program": "VASP 6.6.1, with our DFT code for the band edges and the permittivity, and pydefect 0.10.1 for the correction", "known_error": "Seven anion vacancies' levels were 0.6 eV from measured ones on average; formation energies were 0.5 eV off for Schottky and Frenkel pairs, nearly all in halides, and a like calculation of neutral oxygen vacancies was 0.8 eV off; those tests had no host whose gap r²SCAN closes."}, "notes": ["The remaining notes are on the crystal's structure and ground state.", "Ho is calculated as trivalent, with its 4f electrons held in the core, so their moment and levels are left out. Its PAW file is pslibrary's, regenerated with an added f projector that was set by agreement with VASP.", "The ground state's values with spin–orbit coupling are our DFT code's without it, plus the changes that VASP finds in r²SCAN, since our DFT code can't add it with our PAW files that hold 4f electrons in the core."], "caution": "Some of these results are doubtful; see the notes after them.", "structure": {"cell": {"a": 4.519, "c": 7.15}, "sites": [["Li", "1a", 0, 0, 0], ["Li", "2d", "1/3", "2/3", 0.1478], ["Ho", "1b", 0, 0, 0.5], ["Sb", "2d", "1/3", "2/3", 0.7469]], "relaxed_in": "r²SCAN", "starting_structure": "a calculated one from the Materials Project"}, "values": {"host_band_gap_eV": 0.14, "stable_charges": [1, 0], "further_charges_may_be_stable": true, "transition_levels": [{"charges": "+1/0", "above_valence_band_eV": 0.13, "below_conduction_band_eV": 0.01, "kind": "shallow donor"}], "formation_energy_with_fermi_level_at_valence_band_top_eV": {"+2": 1.36, "+1": 0.76, "0": 0.89}, "formation_energy_with_fermi_level_in_mid_gap_eV": 0.83, "growth_for_these_energies": {"favours_the_defect": "most", "chemical_potentials_from_elements_at_0_K_eV": {"Sb": -2.61}, "in_equilibrium_with": ["solid Li₃Sb from the Materials Project", "solid LiHoSb (structure by analogy)"]}, "opposite_growth": {"chemical_potentials_from_elements_at_0_K_eV": {"Sb": 0.0}, "in_equilibrium_with": ["elemental Sb"], "adds_to_formation_energy_eV": 2.61}}, "ground_state": {"method": "r²SCAN", "program": "our DFT code", "energy_above_hull_meV_per_atom": 0, "magnetic_order_without_4f_moments": "none"}, "notes_on_the_results": {"notes": ["Charges from +3 to +1 were calculated, in a supercell of 54 atoms whose images lie 10.6 Å apart. There, at one mean-value k-point, away from Γ, VASP relaxed six defect structures with PBEsol, and then, with r²SCAN, the best at each charge that the defect held. A relaxation stops, often at its first step in the second functional, once it is predicted to gain under 4 meV more in the first or 8 meV in the second, and that gain is counted. One that runs out of steps may have up to 50 meV left. The size correction (after Kumagai and Oba) uses a static permittivity of 24 to 27 by axis, from our DFT code's perturbation theory with r²SCAN. That functional gives this crystal next to no gap, so the permittivity is a rough one, from a coarse k-mesh that avoids the points of high symmetry.", "Aligned by the mean electrostatic potential, HSE06's valence-band top lies 0.13 eV below r²SCAN's, and its conduction-band bottom 0.01 eV below r²SCAN's, whose gap is 0.02 eV with the supercell's settings. Since its bands meet or nearly do, r²SCAN's edges needn't be the same states as HSE06's, so whatever rests on them is rough. Spin–orbit coupling is left out, and may narrow that gap by up to a few tenths of an eV. The 4f electrons of Ho are held in the core, so any band edge, level or trapping that they would bring is left out. Unless it is said below, a deep level stays put while those edges move, so its depth changes by that edge's shift.", "The level (+1/0) is shallow: no supercell had that charge, and a hydrogen-like model with a calculated band mass of 0.32 free-electron masses binds it by under 0.01 eV.", "At a charge of +1, its 7 nearest Li (at first 2.72 to 3.18 Å away) move by up to 0.2 Å outwards and 0.3 Å inwards, and its 3 nearest Ho (at first 3.15 Å away) move about 0.15 Å outwards.", "No run was made at a charge of 0, so a deeper state there isn't ruled out. No run was made at a negative charge, since the search stops where PBEsol shows no level of the defect's own for more electrons, so such a state isn't ruled out.", "With the Fermi level at the valence-band top, the formation energy is 2.49 eV at a charge of +3. By these runs that charge is never stable, and in a larger cell the defect may not keep it.", "At a charge of +2, where it isn't stable, the last carriers may be the band's own, which only so small a cell holds near the defect. With so narrow a gap in r²SCAN the bands are far from parabolic, so the band mass is rough, and so is a shallow level's depth.", "The remaining notes are on the crystal's structure and ground state.", "The ground state's bands, in r²SCAN, touch or overlap only slightly, and that functional can close a real gap."]}, "run_times": {"this_property": ["Our DFT code, r²SCAN single point, 2 runs (6 atoms): 8 s (100 k-points) and 14 s (384 k-points) on 4 vCPUs (Intel Xeon).", "Our DFT code, HSE06 single point with band energies (6 atoms, 144 k-points, bands at 3 k-points): 39 s on 16 vCPUs (Intel Xeon).", "Our DFT code, r²SCAN single point with band energies (6 atoms, 196 k-points, bands at 4 k-points): 10 s on 4 vCPUs (Intel Xeon).", "Our DFT code, r²SCAN DFPT permittivity and Born charges with their ground state (6 atoms, 75 k-points): 3.1 min on 4 vCPUs (Intel Xeon).", "Our DFT code, r²SCAN DFPT Γ-point phonons with their ground state (6 atoms, 75 k-points): 7.6 min on 4 vCPUs (Intel Xeon).", "pydefect, finite-size charge corrections, 9 runs: 2 to 3 s each on 4 vCPUs (AMD EPYC), summing to 19 s.", "Its runs, timed or not, include those on the perfect crystal, and any on an element, but not those behind its hull of competing phases."]}}